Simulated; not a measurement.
{"formula": "Ca3SbP", "space_group": "C2/m", "property": "spin–orbit splittings at the band edges", "method": {"name": "r²SCAN with spin–orbit coupling", "program": "dft", "known_error": "In our tests on 11 semiconductors with no atom heavier than tellurium, r²SCAN's split-off energies were typically 5% under the measured ones (in Carrier and Wei, arXiv:cond-mat/0403409), while its gaps are usually too narrow, and its spin splittings have had only one test against measurement (Sakano et al., arXiv:1205.3005)."}, "notes": ["The bands, and so the gap, were made self-consistent with spin–orbit coupling, with no atom moved.", "The crystal has an inversion, which with time reversal keeps every level twofold, so no band's spins are split.", "Coordinates of k are in the reciprocal axes of the conventional cell.", "The remaining notes are on the crystal's structure and ground state.", "Without spin–orbit coupling, a narrow gap in r²SCAN+rVV10 of a compound of Sb, Te, Hg or Tl can be too wide as well as too narrow."], "caution": "The crystal's structure or ground state is in some doubt; see the notes after the results.", "structure": {"cell": {"a": 8.537, "b": 14.49, "c": 5.125, "beta": 106.05}, "sites": [["Ca", "4g", 0, 0.1284, 0], ["Ca", "8j", 0.1695, 0.3708, 0.3559], ["Sb", "4i", 0.3042, 0, 0.1389], ["P", "4h", 0, 0.2153, 0.5]], "relaxed_in": "r²SCAN+rVV10", "starting_structure": "a calculated one from the Alexandria database"}, "values": {"r²SCAN_gap_without_the_coupling_eV": 1.15, "r²SCAN_gap_with_the_coupling_eV": 1.13, "valence_top_at": "near k = (0.06, 0.03, −0.11)", "conduction_bottom_at": "Γ", "valence_spin_splitting_meV": 0, "valence_spin_splitting_coefficient_α_eV_Å": 0, "conduction_spin_splitting_meV": 0, "conduction_spin_splitting_coefficient_α_eV_Å": 0}, "ground_state": {"method": "r²SCAN+rVV10", "program": "dft", "energy_above_hull_meV_per_atom": 57, "magnetic_order": "none"}, "notes_on_the_results": {"notes": ["Without the coupling, neither edge is a threefold level that lies clear of the other bands, so no split-off energy is given.", "The remaining notes are on the crystal's structure and ground state.", "The crystal lies 57 meV per atom above another structure of this formula, one from Alexandria in space group Pnma."]}, "run_times": {"this_property": ["r²SCAN single point, 2 runs (10 atoms): 7 s (36 k-points) and 32 s (160 k-points) on 4 vCPUs.", "r²SCAN single point with band energies (10 atoms, 36 k-points, bands at 93 k-points): 11 s on 16 vCPUs (Intel Xeon).", "r²SCAN single point with band energies, 3 runs (10 atoms, 36 k-points): from 5 s (bands at 6 k-points) to 14 s (bands at 10 k-points) on 4 vCPUs, summing to 26 s.", "r²SCAN+SOC single point with band energies (10 atoms, 36 k-points, with a search for the band edges over many further k-points): 16 s on 16 vCPUs (Intel Xeon).", "Together these used 12 vCPU-minutes."]}}